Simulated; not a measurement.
{"formula": "Ti6Mn5Co", "space_group": "Immm", "property": "magnetic moments under pressure", "method": {"name": "r²SCAN, from cells of slightly less and more volume with the shape and atoms relaxed, at 0 K", "program": "dft", "known_error": "In our tests of r²SCAN on three strongly magnetic metals, the net moment's fall with pressure was within 12% of the measured one in two of them, but three times too small in YFe₂, and in 29 crystals whose d ln m/d ln V was 1 or more, another meta-GGA found no magnetic order in half, and typically differed by a factor of two in the rest."}, "notes": ["r²SCAN can give V, Cr or Mn moments that are too large, or that the real metal lacks, and may then make it far too soft. In one test, on ten metals in which a third or more of the atoms were of those elements and had at least 1 μB, three bulk moduli were 24 to 43% below the measured ones, and the rest within 18%.", "The remaining notes are on the crystal's structure and ground state.", "r²SCAN puts the magnetic metals Cr, Fe and Co too low in energy beside many of their compounds, so one that has been made can seem unstable, most of all where that element is among its competing phases.", "r²SCAN can give a metal moments that are too large, or that the real one lacks, and can choose the wrong order."], "values": {"log_moment_slope_with_log_volume": 5.89, "hydrostatic_bulk_modulus_GPa": 95.8}, "structure": {"cell": {"a": 4.238, "b": 6.037, "c": 12.64}, "sites": [["Ti", "4g", 0, 0.2545, 0], ["Ti", "8l", 0, 0.2477, 0.3322], ["Mn", "2b", 0, 0.5, 0.5], ["Mn", "4i", 0, 0, 0.1632], ["Mn", "4j", 0.5, 0, 0.3315], ["Co", "2c", 0.5, 0.5, 0]], "relaxed_in": "r²SCAN", "starting_structure": "a calculated one from the Alexandria database"}, "ground_state": {"method": "r²SCAN", "program": "dft", "energy_above_hull_meV_per_atom": 13, "magnetic_order": "ferrimagnetic"}, "notes_on_the_results": {"notes": ["With 2% less and more volume (steps of 0.02 in ln V), and the shape and atoms relaxed, in the same magnetic order, the pressure changes by +2.37 and −1.46 GPa, which is a bulk modulus of 95.8 GPa. Each 1% of volume changes a by 0.30%, b by 0.34% and c by 0.36%.", "The integral of the spin density's size, which is 1.30 μB per atom, changes by −9.91% when squeezed and by +13.65% when stretched, so d ln m/d ln V is 5.89. The net moment changes by −0.230 and +0.483 μB per formula unit."]}, "run_times": {"this_property": ["r²SCAN relaxation in a fixed cell, 8 runs (12 atoms, 540 k-points, spin-polarised): from 45 s (3 steps) to 95 s (4 steps) on 16 vCPUs, summing to 9.6 min."]}}